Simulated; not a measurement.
{"formula": "Ag2HgSnSeS3", "space_group": "Cm", "property": "Seebeck coefficient against doping and temperature", "of": {"carriers": "electrons"}, "method": {"name": "Boltzmann equation at a constant relaxation time, on r²SCAN's bands with spin–orbit coupling and without rVV10", "program": "The DFT code and BoltzTraP2 26.3.1", "known_error": "In our tests on 18 doped crystals with gaps under 1 eV in r²SCAN, it missed 76 measured coefficients by 24 μV/K in the median, and nine in ten by under 100."}, "notes": ["BoltzTraP2 interpolated the bands from 410 k-points that symmetry leaves distinct, and misses further points near the edges by about 1 meV.", "The undoped values hang on the gap, and the coefficient above all on the assumption that electrons and holes have the same relaxation time. At 300 K they hold only for a perfect crystal, since a real one's defects can outnumber so few carriers.", "Each mass is that of one parabolic band with as many electrons and the same conductivity or Seebeck coefficient. Those are of the electrons alone, and count the undoped crystal's own among them.", "The values without an axis are for grains of all orientations side by side. In so low a symmetry the axes are the conductivity's principal ones, which are found anew at each doping and temperature.", "While one sign of carrier conducts, the coefficient depends on how the relaxation time changes with energy, and not on its length. The second set of values has scattering in proportion to the density of states, which in doped crystals missed measurements by more, nearly always falling short, and sometimes had the wrong sign.", "Doping only moves the Fermi level in the static crystal's bands, which is crude at 10²¹ per cm³. Phonon drag and polarons are left out, and whether the crystal can be so doped or so heated isn't calculated.", "The remaining notes are on the crystal's structure and ground state.", "r²SCAN+rVV10 puts Cu's and Ag's filled d levels too high, so such a compound's gap is typically 0.6 to 1.1 eV too narrow, and can close."], "caution": "Some of these results are doubtful; see the notes after them.", "structure": {"cell": {"a": 8.248, "b": 8.095, "c": 7.247, "beta": 124.25}, "sites": [["Ag", "4b", 0, 0.2255, 0], ["Hg", "2a", 0.467, 0, 0.4842], ["Sn", "2a", 0.9743, 0, 0.4834], ["Se", "2a", 0.3469, 0, 0.7519], ["S", "2a", 0.8492, 0, 0.7147], ["S", "4b", 0.3644, 0.2616, 0.2384]], "relaxed_in": "r²SCAN+rVV10", "starting_structure": "a calculated one from the Open Quantum Materials Database"}, "values": {"net_doping_per_cm3": [1e+18, 1e+19, 1e+20, 1e+21], "seebeck_coefficient_microvolt_per_K": {"300 K": [-173, -62, -24, null], "600 K": [-156, -118, -48, null], "900 K": [-104, -127, -74, null]}, "seebeck_coefficient_with_scattering_by_density_of_states_microvolt_per_K": {"300 K": [-111, -16, 0, null], "600 K": [-134, -47, 0, null], "900 K": [-98, -68, -3, null]}, "seebeck_coefficient_by_axis_microvolt_per_K": {"best conducting": {"300 K": [-169, -62, -24, null], "600 K": [-117, -119, -49, null], "900 K": [-58, -106, -75, null]}, "second": {"300 K": [-173, -59, -23, null], "600 K": [-190, -113, -47, null], "900 K": [-142, -141, -72, null]}, "third": {"300 K": [-177, -65, -24, null], "600 K": [-167, -123, -49, null], "900 K": [-119, -136, -74, null]}}, "conductivity_over_relaxation_time_1e18_per_ohm_m_s": {"300 K": [0.31, 2.1, 11, null], "600 K": [0.56, 2.0, 11, null], "900 K": [1.6, 2.3, 10, null]}, "conductivity_over_relaxation_time_by_axis_1e18_per_ohm_m_s": {"best conducting": {"300 K": [0.34, 2.3, 12, null], "600 K": [0.63, 2.1, 11, null], "900 K": [1.8, 2.4, 11, null]}, "second": {"300 K": [0.32, 2.2, 11, null], "600 K": [0.57, 2.1, 11, null], "900 K": [1.6, 2.4, 10, null]}, "third": {"300 K": [0.25, 1.9, 10, null], "600 K": [0.48, 1.8, 10, null], "900 K": [1.4, 2.1, 9.8, null]}}, "undoped_seebeck_coefficient_microvolt_per_K": {"300 K": -266, "600 K": -137, "900 K": -98}, "undoped_seebeck_coefficient_with_scattering_by_density_of_states_microvolt_per_K": {"300 K": -331, "600 K": -153, "900 K": -101}, "undoped_seebeck_coefficient_by_axis_microvolt_per_K": {"best conducting": {"300 K": -172, "600 K": -80, "900 K": -48}, "second": {"300 K": -372, "600 K": -193, "900 K": -140}, "third": {"300 K": -288, "600 K": -151, "900 K": -114}}, "undoped_conductivity_over_relaxation_time_1e18_per_ohm_m_s": {"300 K": 0.022, "600 K": 0.46, "900 K": 1.5}, "undoped_conductivity_over_relaxation_time_by_axis_1e18_per_ohm_m_s": {"best conducting": {"300 K": 0.027, "600 K": 0.54, "900 K": 1.7}, "second": {"300 K": 0.021, "600 K": 0.45, "900 K": 1.5}, "third": {"300 K": 0.017, "600 K": 0.39, "900 K": 1.4}}, "undoped_carriers_of_each_sign_per_cm3": {"300 K": 5.8e+16, "600 K": 1.7e+18, "900 K": 7.4e+18}, "fermi_level_above_the_conduction_band_bottom_eV": {"300 K": [0.03, 0.17, 0.5, null], "600 K": [0.03, 0.15, 0.49, null], "900 K": [0.08, 0.14, 0.47, null]}, "conductivity_mass_in_electron_masses": {"300 K": [0.092, 0.13, 0.26, null], "600 K": [0.12, 0.14, 0.26, null], "900 K": [0.16, 0.17, 0.27, null]}, "seebeck_mass_in_electron_masses": {"300 K": [0.076, 0.098, 0.17, null], "600 K": [0.091, 0.1, 0.18, null], "900 K": [0.11, 0.12, 0.18, null]}, "highest_power_factor_over_relaxation_time_1e10_W_per_m_K2_s": {"300 K": 0.95, "600 K": 2.8, "900 K": 5.7}, "doping_at_that_power_factor_per_cm3": {"300 K": 2e+18, "600 K": 1e+19, "900 K": 1e+20}, "seebeck_coefficient_at_that_power_factor_microvolt_per_K": {"300 K": -134, "600 K": -104, "900 K": -70}, "with_a_coefficient_of_at_least_100_microvolt_per_K": {"highest_power_factor_over_relaxation_time_1e10_W_per_m_K2_s": {"900 K": 5.4}, "doping_at_that_power_factor_per_cm3": {"900 K": 4e+19}, "seebeck_coefficient_at_that_power_factor_microvolt_per_K": {"900 K": -100}}, "gap_of_these_bands_eV": 0.22}, "ground_state": {"method": "r²SCAN+rVV10", "program": "dft", "energy_above_hull_meV_per_atom": 31, "magnetic_order": "none"}, "notes_on_the_results": {"notes": ["The undoped crystal's own electrons and holes change the coefficient by 10 μV/K or more up to 10¹⁸ per cm³ at 600 K and up to 10¹⁹ at 900 K, and the second set's often at heavier doping and lower temperature too. Those values hang on the gap, and on giving electrons and holes the same relaxation time. r²SCAN usually makes a gap too narrow. HSE06 gives these bands a gap of 0.83 eV.", "The bands have a gap of 0.22 eV, against a gap of 0.22 eV without spin–orbit coupling.", "Within 0.3 eV of their bottom, the conduction bands have minima at Γ (one valley).", "A null Seebeck coefficient at one doping is where the Fermi level would lie over 0.5 eV beyond the gap, which wasn't calculated.", "The highest power factor is sought among the dopings of 10¹⁷ to 10²¹ per cm³ that give the coefficient the carriers' own sign, and leave the Fermi level within 0.5 eV of the gap. At 900 K it is still rising at one of those limits. At 900 K its coefficient is under 100 μV/K in size, so the carriers' own conduction of heat would leave a poor thermoelectric."]}, "run_times": {"this_property": ["r²SCAN single point, 2 runs (8 atoms): 11 s (60 k-points) and 26 s (200 k-points) on 4 vCPUs (AMD EPYC).", "r²SCAN single point with band energies (8 atoms, 128 k-points, bands at 172 k-points): 17 s on 16 vCPUs (AMD EPYC).", "r²SCAN single point with band energies (8 atoms, 128 k-points, bands at 5 k-points): 18 s on 4 vCPUs (AMD EPYC).", "r²SCAN+SOC single point with band energies, 4 runs (8 atoms, 100 k-points): from 23 s (bands at 33 k-points) to 58 s (bands at 211 k-points) on 16 vCPUs (AMD EPYC), summing to 2.5 min.", "BoltzTraP2, band interpolation and Boltzmann transport (8 atoms, 10 bands, 410 irreducible k-points): 16 s on 4 vCPUs (AMD EPYC).", "BoltzTraP2, band interpolation and search for valleys (8 atoms, 10 bands, 410 irreducible k-points): 20 s on 4 vCPUs (AMD EPYC).", "Together these used 51 vCPU-minutes."]}}